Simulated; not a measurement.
{"formula": "Sr3TiRuO7", "space_group": "I4mm", "property": "phonon spectrum", "method": {"name": "harmonic phonons by finite displacements in r²SCAN", "program": "Our DFT code for the forces and phonopy 4.13 for the interpolation, with our own scripts for the force constants and sums", "known_error": "In our tests of r²SCAN, 11 of 136 crystals with a measured structure had an imaginary mode, and in 7 crystals whose lowest mode was at 20i to 73i cm⁻¹, VASP's lay within 9 cm⁻¹ of it."}, "notes": ["The force constants are from frozen waves at 4 distinct wavevectors, on a superlattice that is at least 7 Å across.", "The electrons are smeared by 0.15 eV, which weakens any anomaly that comes from the Fermi surface.", "The zone's boundary is listed only where a wave doubles the cell.", "The k-points can move a metal's low modes far: in our tests a denser mesh raised one by half in one metal, and made a large imaginary one real in another.", "The spectrum is that of this magnetic state, and weak moments that the real metal lacks could hide an instability.", "The dispersion's lines are in the reciprocal axes of the conventional cell, and run from Γ up to the wave that doubles the primitive cell. A point with * is interpolated, which is least sure for the lowest branches, and can make a real mode imaginary. On a superlattice under 10 Å across, a low mode with * can be off by half or more, as one was in our test of HfVGe.", "A negative frequency is an imaginary one.", "Wavevectors q are in the reciprocal axes of the conventional cell.", "The remaining notes are on the crystal's structure and ground state.", "Without a U, r²SCAN can turn an insulating oxide or halide with moments into a metal.", "r²SCAN can give a metal moments that are too large, or that the real one lacks, and can choose the wrong order."], "caution": "Some of these results are doubtful; see the notes after them.", "values": {"has_imaginary_modes": true, "most_imaginary_frequency_cm-1": -146, "most_imaginary_at": "q = (1/2, 1/2, 0)", "highest_frequency_cm-1": 813, "optical_frequencies_at_gamma_cm-1": [86, 86, 99, 99, 131, 131, 159, 160, 160, 179, 182, 184, 184, 227, 233, 233, 252, 252, 263, 263, 274, 307, 318, 318, 340, 431, 504, 534, 534, 607, 608, 608, 681], "frequencies_at_zone_boundary_cm-1": {"q = (1/2, 1/2, 0)": [-146, -43, 35, 99, 114, 117, 118, 123, 126, 132, 148, 152, 160, 173, 210, 229, 246, 268, 299, 312, 321, 355, 359, 365, 420, 421, 458, 464, 468, 468, 506, 515, 545, 688, 746, 813], "q = (0, 0, 1)": [50, 50, 63, 63, 100, 105, 105, 115, 129, 129, 158, 158, 171, 183, 183, 190, 233, 233, 235, 250, 250, 268, 268, 274, 308, 316, 316, 371, 421, 506, 534, 534, 602, 608, 608, 689], "q = (1/2, 0, 1/2)": [55, 96, 98, 98, 110, 114, 124, 138, 142, 150, 161, 162, 192, 199, 222, 233, 244, 254, 267, 278, 292, 314, 321, 334, 339, 368, 389, 443, 490, 500, 503, 540, 546, 604, 675, 764]}, "dispersion_cm-1": {"(ζ, 0, 0)": {"ζ = 0": [0, 0, 0, 86, 86, 99, 99, 131, 131, 159, 160, 160, 179, 182, 184, 184, 227, 233, 233, 252, 252, 263, 263, 274, 307, 318, 318, 340, 431, 504, 534, 534, 607, 608, 608, 681], "ζ = 1/2*": [54, 96, 98, 98, 110, 114, 122, 137, 142, 150, 162, 165, 188, 201, 222, 233, 245, 255, 267, 279, 292, 311, 321, 337, 339, 369, 389, 443, 492, 500, 501, 540, 546, 604, 675, 764], "ζ = 1": [50, 50, 63, 63, 100, 105, 105, 115, 129, 129, 158, 158, 171, 183, 183, 190, 233, 233, 235, 250, 250, 268, 268, 274, 308, 316, 316, 371, 421, 506, 534, 534, 602, 608, 608, 689]}, "(ζ, ζ, 0)": {"ζ = 0": [0, 0, 0, 86, 86, 99, 99, 131, 131, 159, 160, 160, 179, 182, 184, 184, 227, 233, 233, 252, 252, 263, 263, 274, 307, 318, 318, 340, 431, 504, 534, 534, 607, 608, 608, 681], "ζ = 1/4*": [81, 85, 99, 101, 113, 115, 121, 136, 150, 157, 163, 164, 185, 203, 212, 220, 226, 241, 290, 297, 311, 317, 327, 337, 356, 371, 397, 406, 418, 485, 531, 535, 571, 636, 666, 727], "ζ = 1/2": [-146, -43, 35, 99, 114, 117, 118, 123, 126, 132, 148, 152, 160, 173, 210, 229, 246, 268, 299, 312, 321, 355, 359, 365, 420, 421, 458, 464, 468, 468, 506, 515, 545, 688, 746, 813]}, "(0, 0, ζ)": {"ζ = 0": [0, 0, 0, 86, 86, 99, 99, 131, 131, 159, 160, 160, 179, 182, 184, 184, 227, 233, 233, 252, 252, 263, 263, 274, 307, 318, 318, 340, 431, 504, 534, 534, 607, 608, 608, 681], "ζ = 1/2*": [29, 29, 56, 77, 77, 102, 102, 130, 130, 147, 159, 159, 171, 184, 184, 189, 231, 233, 233, 251, 251, 266, 266, 274, 307, 317, 317, 355, 426, 505, 534, 534, 605, 608, 608, 685], "ζ = 1": [50, 50, 63, 63, 100, 105, 105, 115, 129, 129, 158, 158, 171, 183, 183, 190, 233, 233, 235, 250, 250, 268, 268, 274, 308, 316, 316, 371, 421, 506, 534, 534, 602, 608, 608, 689]}}, "density_of_states": {"bin_width_cm-1": 50, "percent_of_modes": [1, 8, 17, 12, 11, 8, 11, 6, 5, 4, 7, 2, 3, 3, 1, 1, 0], "percent_imaginary": 0.5}, "mean_frequency_cm-1": null, "zero_point_energy_meV_per_atom": null, "vibrational_entropy_J_per_K_mol_atoms": null, "isochoric_heat_capacity_J_per_K_mol_atoms": null}, "structure": {"cell": {"a": 3.906, "c": 20.438}, "sites": [["Sr", "2a", 0, 0, 0], ["Sr", "2a", 0, 0, 0.1831], ["Sr", "2a", 0, 0, 0.3695], ["Ti", "2a", 0, 0, 0.5864], ["Ru", "2a", 0, 0, 0.7816], ["O", "2a", 0, 0, 0.491], ["O", "2a", 0, 0, 0.6829], ["O", "2a", 0, 0, 0.8806], ["O", "4b", 0, 0.5, 0.0878], ["O", "4b", 0, 0.5, 0.2806]], "relaxed_in": "r²SCAN", "starting_structure": "a calculated one from the Materials Project"}, "ground_state": {"method": "r²SCAN", "program": "our DFT code", "energy_above_hull_meV_per_atom": 6, "magnetic_order": "ferromagnetic", "kind_of_order_is_decided_in_this_method": false}, "notes_on_the_results": {"notes": ["The imaginary modes weren't calculated again with more k-points, although too few can make one where the bands are steep.", "There are imaginary modes at 1 of the 4 wavevectors that were calculated. The lowest calculated mode is 146i cm⁻¹ at q = (1/2, 1/2, 0). It has 100% of its kinetic energy on O, and moves the atoms mostly perpendicular to c. O moves furthest. So in r²SCAN the crystal would distort at 0 K, but that functional can invent such a mode in a magnetic metal. In our test it gave a stable ferromagnet (hcp Co) a mode of about 250i cm⁻¹ in two codes, where PBEsol has a real one at 266 cm⁻¹.", "The sums over the modes don't count as values, since they need every mode to be real. With every imaginary mode, which is 0.5% of all, taken as a real one of the same size, the sums over the zone give a mean frequency of 297 cm⁻¹, a zero-point energy of 55.2 meV per atom, and at 298 K an entropy of 23.5 and a heat capacity of 20.5 J/(K·mol of atoms).", "It's calculated as a metal, without LO–TO splitting, so if the real crystal has a gap, the top of each band of modes may be too low.", "The forces are those of its calculated ferromagnetic order at 0 K.", "The remaining notes are on the crystal's structure and ground state.", "The magnetic order is undecided, since the lowest states are too close to rank with confidence.", "The Ru ions lie on a symmetry axis and, by a rough count from the net moment, may have their d level partly filled, and no run started from a Jahn–Teller distortion that alternates from ion to ion. So r²SCAN could have missed a gap that needs such a distortion, or an order of the orbitals or charges.", "The ground state leaves out spin–orbit coupling, which is strong on Ru, and can change or remove the moments, and with them the order and any gap."]}, "run_times": {"this_property": ["Our DFT code, r²SCAN single point, 67 runs (spin-polarised): from 18 s (12 atoms, 512 k-points) to 2.5 min (24 atoms, 256 k-points) on 16 vCPUs (AMD EPYC), summing to 86 min.", "phonopy, phonon spectrum and thermal properties from given force constants (12 atoms): 2 s on 4 vCPUs (Intel Xeon).", "phonopy, phonon density of states from given force constants (12 atoms): 1 s on 4 vCPUs (Intel Xeon).", "phonopy, phonon dispersion from given force constants (12 atoms): 1 s on 4 vCPUs (Intel Xeon).", "Together these used 23 vCPU-hours."]}}